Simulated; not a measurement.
{"formula": "BiMgMn2O6", "space_group": "R3", "property": "magnetocrystalline anisotropy and orbital moments", "method": {"name": "r²SCAN with spin–orbit coupling, by second variation with a local stand-in for r²SCAN's exchange–correlation kernel in the spins' response", "program": "dft", "known_error": "On 20 ferromagnetic metals in our tests, given their measured structures and orders, it had the measured easy direction for 15 and the anisotropy constant within a factor of two for 10, but another order can reverse its sign."}, "notes": ["The finest k-mesh has 2,744 points, with 71 empty bands and a smearing of 0.1 eV.", "An element's sites are numbered as they come in the structure.", "The remaining notes are on the crystal's structure and ground state.", "r²SCAN+U can choose the wrong magnetic order, or give one to a crystal that really has none."], "caution": "The crystal's structure or ground state is in some doubt; see the notes after the results.", "structure": {"cell": {"a": 5.3, "c": 13.452}, "sites": [["Bi", "3a", 0, 0, 0], ["Mg", "3a", 0, 0, 0.4816], ["Mn", "3a", 0, 0, 0.2702], ["Mn", "3a", 0, 0, 0.7737], ["O", "9b", 0.0145, 0.4352, 0.0328], ["O", "9b", 0.0143, 0.6212, 0.5308]], "relaxed_in": "r²SCAN+U (U = 1.7 eV on Mn)", "starting_structure": "a calculated one from the Alexandria database"}, "values": {"anisotropy_constant_MJ_per_m3": null}, "ground_state": {"method": "r²SCAN+U", "program": "dft", "energy_above_hull_meV_per_atom": 109, "magnetic_order": "ferromagnetic"}, "notes_on_the_results": {"notes": ["None of the figures below is given as a value, since it is an oxide or a halide that comes out as a metal, which is often false and then spoils the anisotropy.", "Spin–orbit coupling is added to the collinear state by second variation. In r²SCAN the spin moments within atomic spheres are Mn1 3.11, Mn2 2.97 μB. This calculation leaves out the U, so its moments and gap differ from the ground state's. The net spin moment gives μ₀M = 0.75 T.", "The spins come out lying in the plane at right angles to c. Along c they cost 0.0137 meV per magnetic atom more, so K = −0.040 MJ/m³, to within about 0.060 from the k-points and their smearing.", "Orbital moments within atomic spheres, in second variation, with the spins along c and then along a, and positive where parallel to the atom's spin: Mn1 −0.017 and −0.016; Mn2 −0.018 and −0.016 μB.", "The remaining notes are on the crystal's structure and ground state.", "The gap depends on the magnetic order: on the k-points of the final runs in r²SCAN+U, an order with opposed spins at +16.0 meV per Mn has a gap of about 0.9 eV, where the given order has none.", "The Mn ions lie on a symmetry axis and, by a rough count from the net moment, may have their d level partly filled, and no run started from a Jahn–Teller distortion that alternates from ion to ion. So r²SCAN+U could have missed a gap that needs such a distortion, or an order of the orbitals or charges.", "The crystal comes out as a metal with its U, which suits insulators: a U favours moments, and an order of charges or orbitals that would open a gap can be missed."]}, "run_times": {"this_property": ["r²SCAN single point with force-theorem magnetic anisotropy, 2 runs (10 atoms, 7×7×7 k-mesh, spin-polarised): 31 s and 2.2 min (14×14×14 k-mesh for the non-self-consistent bands) on 16 vCPUs (AMD EPYC).", "pymatgen, Ewald sums of magnetic dipoles: 1 s on 4 vCPUs (AMD EPYC).", "Together these used 44 vCPU-minutes."]}}